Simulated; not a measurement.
{"formula": "C6H12N4O6", "space_group": "P2_1/c", "property": "band gap", "method": {"name": "HSE06, without phonons or spin–orbit coupling, but for the values that name the coupling", "program": "dft", "known_error": ""}, "notes": ["Coordinates of k are in the reciprocal axes of the conventional cell."], "values": {"band_gap_eV": 3.93, "gap_type": "direct", "valence_top_at": "zone-boundary point k = (0.5, 0, 0)", "conduction_bottom_at": "zone-boundary point k = (0.5, 0, 0)", "least_direct_gap_eV": 3.93, "band_gap_with_spin_orbit_eV": 3.93}, "structure": {"cell": {"a": 5.857, "b": 7.202, "c": 12.239, "beta": 97.91}, "sites": [["C", "4e", 0.0998, 0.028, 0.0279], ["C", "4e", 0.2624, 0.5474, 0.1296], ["C", "4e", 0.2643, 0.1401, 0.9746], ["H", "4e", 0.0513, 0.5711, 0.9085], ["H", "4e", 0.0784, 0.0991, 0.7304], ["H", "4e", 0.1471, -0.0078, 0.1141], ["H", "4e", 0.416, 0.5639, 0.2906], ["H", "4e", 0.4469, 0.7194, -0.0026], ["H", "4e", 0.4379, 0.1706, 0.3077], ["O", "4e", 0.2328, 0.1773, 0.8755], ["O", "4e", 0.2713, 0.6012, 0.0318], ["O", "4e", 0.4451, 0.1935, 0.0421], ["N", "4e", 0.0829, 0.0528, 0.6528], ["N", "4e", 0.4335, 0.587, 0.211]], "relaxed_in": "r²SCAN+rVV10", "starting_structure": "a measured one from the Crystallography Open Database"}, "ground_state": {"method": "r²SCAN+rVV10", "program": "dft", "energy_above_hull_meV_per_atom": 96, "band_gap_eV": 2.82, "magnetic_order": "none"}, "notes_on_the_results": {"notes": ["Spin–orbit coupling doesn't change the gap in r²SCAN on this structure, and so is taken not to change HSE06's.", "The remaining notes are on the crystal's structure and ground state.", "Its volume ends 7% smaller and its cell's b ends 9% shorter than in the measured structure from which it began. The calculation leaves out thermal and zero-point expansion."]}, "run_times": {"this_property": ["HSE06 single point with band energies (56 atoms, 24 k-points, bands at 5 k-points): 27 s on 32 vCPUs (Intel Xeon).", "r²SCAN single point, 2 runs (56 atoms): 9 s (24 k-points) and 21 s (90 k-points) on 16 vCPUs (Intel Xeon).", "r²SCAN single point with band energies, 2 runs (56 atoms, 24 k-points): 8 s (bands at 19 k-points) and 20 s (bands at 75 k-points) on 16 vCPUs.", "r²SCAN+SOC single point with band energies (56 atoms, 24 k-points, with a search for the band edges over many further k-points): 61 s on 16 vCPUs (Intel Xeon).", "Together these used 46 vCPU-minutes.", "Of these, the runs added for a study of the band edges with spin–orbit coupling (methods run: r²SCAN, r²SCAN+SOC) used 32 vCPU-minutes.", "A calculation may also rest on runs that weren't added for it."]}}